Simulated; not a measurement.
{"formula": "Na2BaUF8", "space_group": "P1", "property": "refractive index and optical absorption", "method": {"name": "r²SCAN+U by independent particles, moved to HSE06's gap, without excitons, local fields, phonons or spin–orbit coupling", "program": "dft", "known_error": "We have no test on magnets, and in our tests on 54 other crystals with direct gaps over 1.2 eV, it missed the refractive index measured below the gap by 3% on average."}, "notes": ["In a magnet one shift for all transitions is crude, and those within an ion's own shell, which colour many such crystals, are missing. With uranium, spin–orbit coupling could lower the edge by anything from almost nothing to about 1.2 eV, and no value from this spectrum is corrected for that. If p, d or f levels of uranium form a band edge, spin–orbit coupling mixes them, which can brighten a weak or forbidden transition, though not one that parity forbids, and can shrink the spread between polarisations. r²SCAN+U misplaces the f levels of uranium, so the transitions from or to them are unreliable.", "Spin–orbit coupling, which is left out, splits a partly filled f shell, and may change the gap and this spectrum markedly.", "The onsets share the error of HSE06's gap. We have no test on such magnets, and in our tests on four magnetic dioxides of actinides HSE06 missed the measured gap by 0.3 eV on average.", "Coordinates of k are in the reciprocal axes of the conventional cell.", "The remaining notes are on the crystal's structure and ground state.", "The ground state's moments on uranium are the spins alone, without the orbital moments that spin–orbit coupling brings. The real moments on uranium, and their order, may be quite different, or they may vanish.", "An order of f orbitals can distort a crystal far more here than it really does.", "In our tests on UO₂, CeO₂ and CeF₃, the gap in r²SCAN+U was about 1 to 3 eV too narrow (against the measured gaps in Chen and Kaltsoyannis, J. Phys. Chem. C 126, 11426, 2022; Lukens et al., Chemical Science, 2023; and Itoh et al., Journal of Luminescence, 2009).", "With spin–orbit coupling a gap in r²SCAN+U is usually too narrow, so it needn't be nearer the real one than the gap without.", "r²SCAN+U can choose the wrong magnetic order, or give one to a crystal that really has none."], "caution": "Some of these results are doubtful; see the notes after them.", "structure": {"cell": {"a": 5.619, "b": 5.837, "c": 6.994, "alpha": 111.88, "beta": 110.1, "gamma": 97.14}, "sites": [["Na", "1a", 0, 0, 0], ["Na", "1a", 0.3185, 0.8194, 0.6431], ["Ba", "1a", 0.5354, 0.5371, 0.0808], ["U", "1a", 0.7787, 0.2776, 0.5594], ["F", "1a", 0.1202, 0.1357, 0.7405], ["F", "1a", 0.1283, 0.6437, 0.851], ["F", "1a", 0.4138, 0.2509, 0.2611], ["F", "1a", 0.4805, 0.8939, 0.4169], ["F", "1a", 0.6106, 0.5906, 0.7342], ["F", "1a", 0.7203, 0.2029, 0.854], ["F", "1a", 0.8535, 0.0087, 0.2706], ["F", "1a", 0.9237, 0.5268, 0.418]], "relaxed_in": "r²SCAN+U (U = 1 eV on uranium)", "starting_structure": "a calculated one from the Alexandria database"}, "values": {"refractive_index_at_long_wavelengths": 1.48, "electronic_permittivity": 2.19, "refractive_index_at_589_nm": 1.49, "refractive_index_at_589_nm_by_polarisation": {"at 5° from a": 1.47, "at 12° from b": 1.49, "perpendicular to the ab plane": 1.5}, "birefringence_at_long_wavelengths": 0.026, "birefringence_at_589_nm": 0.028, "abbe_number": 75, "onset_of_direct_absorption_at_1_per_μm_eV": 5.0, "onset_above_band_gap_eV": 1.5, "onset_of_direct_absorption_at_10_per_μm_eV": 7.1, "direct_absorption_at_589_nm_per_μm": 0, "efficiency_of_an_ideal_solar_cell_0.5_μm_thick_by_direct_absorption_percent": 0.1}, "ground_state": {"method": "r²SCAN+U", "program": "dft", "energy_above_hull_meV_per_atom": 21, "magnetic_order": "ferromagnetic", "kind_of_order_is_decided_in_this_method": false}, "notes_on_the_results": {"notes": ["Every transition is moved up by 1.62 eV, which makes the least direct gap 3.51 eV, as in HSE06. That is also its band gap, to within 0.02 eV.", "The transition across r²SCAN+U's least direct gap, at the zone-boundary point k = (0, 0.5, 0), is forbidden or nearly so: its Kane energy 2|p|²/m is under 0.01 eV. No transition at that point up to 3.0 eV higher has a mean Kane energy of 1 eV.", "Direct absorption that is under 1 per μm, but can still matter in a thick piece, begins at the least direct gap of 3.51 eV.", "Some polarisation reaches 1 per μm at 4.97 eV, but from 5.06 to 6.77 eV none does, and only at 6.94 eV do they all. The first polarisation lies at 48° from c and the last at 15° from a, 87° apart. In between, the strongest absorption falls back to 0.00 per μm, at 5.27 eV.", "Up to 11 eV, the mean ε₂, smoothed by 0.1 eV, has peaks of 0.57 at 7.2 eV, 0.83 at 8.6 eV and 0.87 at 9.9 eV.", "A weaker band lies below the main absorption, and the onset at 1 per μm may be either's.", "The remaining notes are on the crystal's structure and ground state.", "The crystal's relaxation moved far from the starting structure.", "The crystal's structure is within 0.1 Å of space group C2.", "The crystal's relaxation began in space group I-4 with 12 atoms in the primitive cell, and didn't keep that symmetry.", "The magnetic order is undecided, since the lowest states are too close to rank with confidence."]}, "run_times": {"this_property": ["HSE06 single point with band energies, 2 runs (12 atoms, 45 k-points, bands at 10 k-points, spin-polarised): 7.1 to 7.8 min each on 16 vCPUs (Intel Xeon).", "PBEsol+U single point, 2 runs (12 atoms, 18 k-points, spin-polarised): 27 to 79 s each on 4 vCPUs (Intel Xeon).", "PBEsol+U search for the lowest filling of the orbitals (12 atoms, 18 k-points, spin-polarised, light settings): 1.7 min on 4 vCPUs (Intel Xeon).", "r²SCAN+U single point with independent-particle optics, 2 runs (12 atoms, 240 k-points, spin-polarised): 3.0 min (1 k-point for the optics, 36 empty bands) and 9.1 min (57 empty bands, k·p interpolation between the k-points) on 16 vCPUs (Intel Xeon).", "Together these used 7.4 vCPU-hours."]}}